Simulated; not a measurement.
{"formula": "SrZnAsF", "space_group": "P4/nmm", "property": "dielectric response", "method": {"name": "r²SCAN perturbation theory, at 0 K", "program": "dft", "known_error": "In our tests against measurements, in r²SCAN, electronic permittivities of main-group and closed-shell compounds were typically 4% too high (65 crystals), and static ones under 20 were 4% off (85, mostly measured at room temperature)."}, "notes": ["In our tests on crystals that have gaps under 1.5 eV and no Pb or Bi, the electronic permittivity was up to 40% off.", "The indices and the reflectance, at normal incidence, hold well below the gap and above the vibrations, and the polarisability is by Clausius and Mossotti's relation. A single permittivity is a mean over directions, and the single index and the reflectance follow from the mean electronic permittivity. The principal indices are listed lowest first, and the birefringence is their spread.", "Tensors have x along a and y in the plane of a and b, and a Born tensor is that of the atom at its site's listed position, with a row for each direction of the field.", "The listed frequencies are harmonic, at Γ and transverse, with each degenerate set given once. Stability away from Γ wasn't calculated."], "caution": "Some of these results are doubtful; see the notes after them.", "structure": {"origin_choice": 2, "cell": {"a": 4.099, "c": 9.124}, "sites": [["Sr", "2c", 0.25, 0.25, 0.3468], ["Zn", "2a", 0.75, 0.25, 0], ["As", "2c", 0.25, 0.25, 0.8318], ["F", "2b", 0.75, 0.25, 0.5]], "relaxed_in": "r²SCAN", "starting_structure": "a calculated one from the Materials Project"}, "values": {"static_permittivity": 15.7, "electronic_permittivity": 6.84, "ionic_permittivity": 8.9, "refractive_index": 2.62, "principal_refractive_indices": [2.146, 2.821, 2.821], "birefringence": 0.675, "reflectance_below_the_gap": 0.2, "electronic_polarisability_Å3_per_formula_unit": 12.1, "static_permittivity_tensor": [[17.0, 0, 0], [0, 17.0, 0], [0, 0, 13.1]], "electronic_permittivity_tensor": [[7.96, 0, 0], [0, 7.96, 0], [0, 0, 4.61]], "born_charges_e": [{"site": "Sr", "mean": 2.89, "tensor": [[2.63, 0, 0], [0, 2.63, 0], [0, 0, 3.43]]}, {"site": "Zn", "mean": 1.57, "tensor": [[2.1, 0, 0], [0, 2.1, 0], [0, 0, 0.51]]}, {"site": "As", "mean": -2.7, "tensor": [[-3.33, 0, 0], [0, -3.33, 0], [0, 0, -1.43]]}, {"site": "F", "mean": -1.77, "tensor": [[-1.4, 0, 0], [0, -1.4, 0], [0, 0, -2.5]]}], "infrared_active_frequencies_cm-1": [73, 95, 150, 215, 230, 291], "permittivity_that_each_adds": [0.27, 1.37, 4.52, 0.81, 1.27, 0.66], "other_optical_frequencies_cm-1": [86, 118, 128, 165, 179, 194, 228, 296], "highest_polar_longitudinal_frequency_cm-1": 373}, "ground_state": {"method": "r²SCAN", "program": "dft", "energy_above_hull_meV_per_atom": 0, "magnetic_order": "none"}, "notes_on_the_results": {"notes": ["The k-mesh may be coarse for the vibrations. It wasn't refined further, since a small error in their forces would change the static permittivity by under 4%.", "The least direct gap is only 1.07 eV in r²SCAN, whose gaps are usually too narrow, so the electronic permittivity and the figures that follow from it may be too large. In our tests r²SCAN's ε∞ was 7% above measurement in GaAs, but 29% in Cu₂O, whose band edge has d states.", "Of the 8.90 that the ions add to the mean permittivity, 4.52 comes from the vibration at 150 cm⁻¹ (kinetic energy 59% As and 38% Zn), 1.37 from that at 95 cm⁻¹ (55% Sr, 28% As and 14% Zn) and 1.27 from that at 230 cm⁻¹ (83% F and 17% Sr). The lowest vibration that adds 0.1 or more is at 73 cm⁻¹ (45% Sr, 36% Zn and 10% As), and adds 0.27. The polar vibrations' mean frequency, weighted by what each adds and taken over inverse squares, is 140 cm⁻¹.", "The lowest optical vibration's kinetic energy is 45% Sr, 36% Zn and 10% As, and the highest one's 98% F.", "The structure's symmetry forbids piezoelectricity.", "The remaining notes are on the crystal's structure and ground state.", "At its size, the gap in r²SCAN is typically 20 to 40% too narrow, by our tests, and can be under half the real one."]}, "run_times": {"this_property": ["r²SCAN DFPT Γ-point phonons, permittivity and Born charges with their ground state (8 atoms, 144 k-points, 1,152-point k-mesh for the density and further k-points of its own for the field's response): 74 s on 16 vCPUs (AMD EPYC)."]}}